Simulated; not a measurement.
{"formula": "Sr2Pt7O18", "space_group": "P-1", "property": "magnetic moments under pressure", "method": {"name": "r²SCAN, from cells of slightly less and more volume with the shape and atoms relaxed, at 0 K", "program": "dft", "known_error": "In our tests of r²SCAN on three strongly magnetic metals, the net moment's fall with pressure was within 12% of the measured one in two of them, but three times too small in YFe₂, and in 29 crystals whose d ln m/d ln V was 1 or more, another meta-GGA found no magnetic order in half, and typically differed by a factor of two in the rest."}, "notes": ["The values leave out spin–orbit coupling.", "The remaining notes are on the crystal's structure and ground state.", "Without a U, r²SCAN can turn an insulating oxide or halide with moments into a metal.", "r²SCAN can give a metal moments that are too large, or that the real one lacks, and can choose the wrong order."], "caution": "The crystal's structure or ground state is in some doubt; see the notes after the results.", "values": {"log_moment_slope_with_log_volume": 0.05, "hydrostatic_bulk_modulus_GPa": 137}, "structure": {"cell": {"a": 6.687, "b": 7.058, "c": 7.437, "alpha": 92.02, "beta": 96.83, "gamma": 114.25}, "sites": [["Sr", "2i", 0.3195, 0.6908, 0.1138], ["Pt", "1a", 0, 0, 0], ["Pt", "2i", 0.1764, 0.3808, 0.7002], ["Pt", "2i", 0.1939, 0.8755, 0.683], ["Pt", "2i", 0.3987, 0.2857, 0.3855], ["O", "2i", 0.0771, 0.2828, 0.9318], ["O", "2i", 0.0892, 0.6008, 0.7824], ["O", "2i", 0.0916, 0.104, 0.2645], ["O", "2i", 0.1215, 0.7765, 0.426], ["O", "2i", 0.2831, 1.0013, 0.9386], ["O", "2i", 0.3057, 0.1782, 0.6253], ["O", "2i", 0.3065, 0.5109, 0.4765], ["O", "2i", 0.4829, 0.5599, 0.8236], ["O", "2i", 0.496, 0.0716, 0.3201]], "relaxed_in": "r²SCAN", "starting_structure": "a guess, made by putting other elements into another crystal's structure, and relaxing or resizing it with learned potentials"}, "ground_state": {"method": "r²SCAN", "program": "dft", "energy_above_hull_meV_per_atom": 0, "magnetic_order": "ferromagnetic", "kind_of_order_is_decided_in_this_method": false}, "notes_on_the_results": {"notes": ["With 2% less and more volume (steps of 0.02 in ln V), and the shape and atoms relaxed, in the same magnetic order, the pressure changes by +2.88 and −2.61 GPa, which is a bulk modulus of 137 GPa. Each 1% of volume changes a by 0.31%, b by 0.25% and c by 0.43%, and the angles too.", "The integral of the spin density's size, which is 0.16 μB per atom, changes by −0.09% when squeezed and by +0.09% when stretched, so d ln m/d ln V is 0.05. The net moment doesn't change.", "The remaining notes are on the crystal's structure and ground state.", "The magnetic order is undecided, since the lowest states are too close to rank with confidence.", "Spin–orbit coupling takes the ground state's density of states at the Fermi level from 0.18 to 0.26 per eV per atom."]}, "run_times": {"this_property": ["r²SCAN relaxation in a fixed cell, 9 runs (27 atoms, 336 k-points, spin-polarised): from 89 s (1 step) to 5.4 min (5 steps) on 16 vCPUs, summing to 35 min."]}}